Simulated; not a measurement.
{"formula": "IrSiSe", "space_group": "P2_1/c", "property": "dielectric response", "method": {"name": "r²SCAN perturbation theory, at 0 K", "program": "dft", "known_error": "In our tests against measurements, in r²SCAN, electronic permittivities over 5, in transition metals' compounds, were typically 16% too high (12 crystals), and static ones under 20 in those compounds were 13% off (10, mostly measured at room temperature)."}, "notes": ["In our tests on crystals that have gaps under 1.5 eV and no Pb or Bi, the electronic permittivity was up to 40% off.", "The indices and the reflectance, at normal incidence, hold well below the gap and above the vibrations, and the polarisability is by Clausius and Mossotti's relation. A single permittivity is a mean over directions, and the single index and the reflectance follow from the mean electronic permittivity. The principal indices are listed lowest first, and the birefringence is their spread.", "Tensors have x along a and y in the plane of a and b, and a Born tensor is that of the atom at its site's listed position, with a row for each direction of the field.", "The listed frequencies are harmonic, at Γ and transverse, with each degenerate set given once. Stability away from Γ wasn't calculated.", "The values leave out spin–orbit coupling.", "The remaining notes are on the crystal's structure and ground state.", "The gap in r²SCAN is typically 20 to 30% too narrow, by our tests."], "caution": "Some of these results are doubtful; see the notes after them.", "structure": {"cell": {"a": 6.073, "b": 6.058, "c": 6.115, "beta": 112.23}, "sites": [["Ir", "4e", 0.2195, 0.0107, 0.2064], ["Si", "4e", 0.1518, 0.1384, 0.8237], ["Se", "4e", 0.3402, 0.6157, 0.1388]], "relaxed_in": "r²SCAN", "starting_structure": "a guess, made by putting other elements into another crystal's structure, and relaxing or resizing it with learned potentials"}, "values": {"static_permittivity": 18.6, "electronic_permittivity": 14.7, "ionic_permittivity": 3.89, "refractive_index": 3.84, "principal_refractive_indices": [3.746, 3.746, 4.017], "birefringence": 0.271, "reflectance_below_the_gap": 0.344, "electronic_polarisability_Å3_per_formula_unit": 10.2, "static_permittivity_tensor": [[18.1, 0, -0.3], [0, 20.0, 0], [-0.3, 0, 17.8]], "electronic_permittivity_tensor": [[14.0, 0, 0], [0, 16.1, 0], [0, 0, 14.0]], "born_charges_e": [{"site": "Ir", "mean": -3.42, "tensor": [[-3.51, -0.51, -0.22], [-0.54, -3.1, 0.4], [0.03, -0.02, -3.65]]}, {"site": "Si", "mean": 3.4, "tensor": [[3.61, -0.35, -0.15], [-0.23, 3.21, 0.09], [-0.1, 0.01, 3.38]]}, {"site": "Se", "mean": 0.02, "tensor": [[-0.1, 0.21, 0.37], [0.25, -0.11, -0.11], [0.06, -0.07, 0.28]]}], "infrared_active_frequencies_cm-1": [120, 139, 156, 190, 193, 207, 207, 209, 215, 326, 331, 348, 363, 456, 459], "permittivity_that_each_adds": [0.01, 0.21, 0.03, 0.04, 0.15, 0.03, 0.06, 0.1, 0.13, 0.8, 0.61, 0.02, 1.09, 0.36, 0.25], "other_optical_frequencies_cm-1": [109, 109, 132, 134, 178, 185, 195, 201, 203, 210, 224, 232, 315, 323, 326, 352, 451, 510], "highest_polar_longitudinal_frequency_cm-1": 477}, "ground_state": {"method": "r²SCAN", "program": "dft", "energy_above_hull_meV_per_atom": 0, "magnetic_order": "none"}, "notes_on_the_results": {"notes": ["The k-mesh may be coarse for the vibrations. It wasn't refined further, since a small error in their forces would change the static permittivity by under 4%.", "The least direct gap is only 1.32 eV in r²SCAN, whose gaps are usually too narrow, so the electronic permittivity and the figures that grow with it may be too large. In our tests r²SCAN's ε∞ was 7% above measurement in GaAs, but 29% in Cu₂O, whose band edge has d states.", "Of the 3.89 that the ions add to the mean permittivity, 1.09 comes from the vibration at 363 cm⁻¹ (kinetic energy 90% Si), 0.80 from that at 326 cm⁻¹ (89% Si) and 0.61 from that at 331 cm⁻¹ (88% Si). The lowest vibration that adds 0.1 or more is at 139 cm⁻¹ (79% Ir and 16% Se), and adds 0.21. The polar vibrations' mean frequency, weighted by what each adds and taken over inverse squares, is 282 cm⁻¹.", "The lowest optical vibration's kinetic energy is 67% Ir and 25% Se, and the highest one's 97% Si.", "The structure's symmetry forbids piezoelectricity."]}, "run_times": {"this_property": ["r²SCAN DFPT Γ-point phonons, permittivity and Born charges with their ground state (12 atoms, 5×5×5 k-mesh, further k-points of its own for the field's response): 81 s on 16 vCPUs (AMD EPYC)."]}}